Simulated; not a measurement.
{"formula": "Tl(IO3)3", "space_group": "R-3", "property": "large polarons", "method": {"name": "r²SCAN+rVV10, by Fröhlich's model and Feynman's solution of it, from the band masses, the Born charges and the vibrations at Γ, with the response to a field in r²SCAN", "program": "dft", "known_error": "In our tests on six simple semiconductors and halides, the electrons' coupling lay within 20% of the value that follows from measurements in five (listed by Devreese, arXiv:cond-mat/0004497) and was half of it in CuCl (whose measured phonon we took from memory), and holes, edges of d or f bands and compounds of Pb, Bi or Po weren't tested."}, "notes": ["Spin–orbit coupling is left out. Where an edge is made of the levels of Tl or I, other than s levels, it can change that carrier's mass severalfold, and the other values change with the mass.", "Masses are in electron masses, at the polar phonons' energy from each band edge, and α is the Fröhlich coupling. The model leaves out short-range forces, which can trap a carrier whatever its α.", "Here k is in the reciprocal vectors of the cell that is given.", "The remaining notes are on the crystal's structure and ground state.", "The gap in r²SCAN+rVV10 is typically 20 to 30% too narrow, by our tests."], "structure": {"cell": {"a": 9.829, "c": 14.155}, "sites": [["Tl", "6c", 0, 0, 0.1751], ["I", "18f", 0.0033, 0.2958, 0.5837], ["O", "18f", 0.0379, 0.1914, 0.2779], ["O", "18f", 0.0357, 0.7546, 0.5407], ["O", "18f", 0.0522, 0.2101, 0.9113]], "relaxed_in": "r²SCAN+rVV10", "starting_structure": "a calculated one from the Materials Project"}, "values": {"electron_frohlich_coupling": 4.02, "electron_polaron_binding_meV": 156, "electron_polaron_mass_m_e": 4.0, "hole_frohlich_coupling": null, "hole_polaron_binding_meV": null, "hole_polaron_mass_m_e": null, "mean_longitudinal_polar_phonon_meV": 37}, "ground_state": {"method": "r²SCAN+rVV10", "program": "dft", "energy_above_hull_meV_per_atom": 0, "magnetic_order": "none"}, "notes_on_the_results": {"notes": ["ε∞ is 4.34 and ε₀ is 14.8, and 1/ε∞ − 1/ε₀, as a mean over directions, is 0.158. The longitudinal polar modes that screen most lie between 13 and 101 meV. One mean stands for them only roughly.", "Electrons, at the zone-boundary point k = (0, 0, 1.5): the conductivity mass is 1.4, and α uses ⟨√m⟩² = 1.5. Summed over the polar modes, α is 4.02, and with a mean phonon of 37 meV the length √(ħ/2mω) is 8.3 Å. The polaron is bound by 156 meV, and its mass is 4.0.", "Holes, at a point near k = (0.04, 0.26, 0.89): the conductivity mass is 4.1, and α uses ⟨√m⟩² = 3.7. Summed over the polar modes, α is 6.37, and with a mean phonon of 37 meV the length √(ħ/2mω) is 5.3 Å. The polaron is bound by 266 meV, and its mass is 63. With the band's anisotropy, the coupling adds to the polaron's mass, to first order, as α = 8.14 would in a round band. By direction and band, the masses run from about 2.0 to 21 or more, so one mass stands for them only roughly. The polaron's binding and mass are unsure, since so strongly coupled a carrier may well trap itself and hop, which a large polaron's model doesn't describe. None of these numbers for the holes counts as a value, since in some directions their band turns back short of the energy at which its mass is fitted, so that the fitted masses jump from one direction to the next.", "Each band within 0.12 eV of an edge is calculated out to 0.4 Å⁻¹ from it, and interpolated smoothly between the calculated directions. The conductivity mass is from the carriers' mean squared speed in those bands, by Boltzmann's weights. Their kT is set to two fifths of the phonons' energy, so that a parabolic band's current would be carried at that energy.", "For the coupling and the range of masses, a band is taken as a parabola in each direction, which understates α and the polaron's mass where it flattens further out. Where it doesn't reach the phonons' energy, the parabola is fitted where it comes nearest to that, and is rough. In the coupling, a split-off band counts by its Boltzmann factor at 300 K, or is left out if it's over 0.04 eV away and flat in some direction. A polaron's mass is the conductivity mass times the factor that Feynman's whole solution gives for the ellipsoid that best fits its band."]}, "run_times": {"this_property": ["r²SCAN+rVV10 finite-difference Γ-point phonons with their ground state (26 atoms, 50 k-points): 5.8 min on 16 vCPUs (Intel Xeon).", "r²SCAN DFPT permittivity and Born charges with their ground state (26 atoms, 50 k-points, further k-points of its own for the field's response): 20 s on 16 vCPUs (AMD EPYC).", "r²SCAN+rVV10 single point with band energies, 2 runs (26 atoms, 3×3×3 k-mesh): 21 s (bands at 77 k-points) and 56 s (bands at 393 k-points) on 16 vCPUs (Intel Xeon).", "r²SCAN+rVV10 single point with band energies (26 atoms, 3×3×3 k-mesh, bands at 1 k-point): 17 s on 4 vCPUs (Intel Xeon).", "Together these used 2.0 vCPU-hours."]}}